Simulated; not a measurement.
{"formula": "LaRhPd", "space_group": "Imma", "property": "electric field gradients and quadrupole couplings", "method": {"name": "r²SCAN", "program": "our DFT code", "known_error": "In our tests on 74 crystals, 83 quadrupole couplings of various elements lay typically 10% from the measured ones, and within 25% four times in five, though small ones can be far off."}, "notes": ["The gradients are for atoms at rest. Vzz is the tensor's principal value of largest size. A coupling is the size of eQVzz/h, for the isotope's tabulated quadrupole moment Q (Stone, IAEA, INDC(NDS)-0833, 2021).", "The gradient at Pd is what is left of large parts that cancel. In our repeats of gradients over 0.3 × 10²¹ V/m² that passed our other checks, our DFT code's and VASP's sizes differed by over a quarter at 3 of 36 sites of Pd and 12 of 55 of Pt."], "caution": "Some of these results are doubtful; see the notes after them.", "structure": {"cell": {"a": 5.411, "b": 5.498, "c": 7.743}, "sites": [["La", "4e", 0, 0.25, 0.6274], ["Rh", "4a", 0, 0, 0], ["Pd", "4c", 0.25, 0.25, 0.25]], "relaxed_in": "r²SCAN", "starting_structure": "a calculated one from the Alexandria database"}, "values": {"sites": {"La": {"Vzz_1e21_V_per_m2": 0.62, "asymmetry": 0.84, "Vzz_axis": "along a", "isotope": "139La", "quadrupole_coupling_size_MHz": 3.07, "highest_NQR_line_MHz": 0.608}, "Rh": {"Vzz_1e21_V_per_m2": -8.88, "asymmetry": 0.0}, "Pd": {"Vzz_1e21_V_per_m2": -12.4, "asymmetry": 0.07, "isotope": "105Pd", "quadrupole_coupling_size_MHz": 198, "highest_NQR_line_MHz": 59.3}}}, "ground_state": {"method": "r²SCAN", "program": "our DFT code", "energy_above_hull_meV_per_atom": 36, "magnetic_order": "none"}, "notes_on_the_results": {"notes": ["At Rh and Pd, a coarser mesh of k-points may change the gradient by up to a quarter, or by 0.04 × 10²¹ V/m² where it is small.", "Where the asymmetry is near 1, Vzz's sign and axis say little."]}, "run_times": {"this_property": ["Our DFT code, r²SCAN single point with electric field gradients, 2 runs (6 atoms): 13 s (12×12×12 k-mesh) and 19 s (15×15×15 k-mesh) on 16 vCPUs (AMD EPYC)."]}}